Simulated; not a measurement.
{"formula": "Ti4NbC4", "space_group": "I4/m", "property": "surface energy and work function", "of": {"face": "(1 1 0)", "termination": "half a plane of Nb, with TiC at 0.99 Å beneath it as cut"}, "method": {"name": "r²SCAN on a slab", "program": "dft", "known_error": "In our r²SCAN tests, work functions were 0.2 eV too low on average and up to 0.7 (37 faces of 16 crystals), and five elements' mean surface energies within 21% of measurement; compounds' are untested."}, "notes": ["The surface stress is rough: in our test on one face of a metal, it went from 0.8 to 1.9 N/m with the mesh and the thickness.", "The cut leaves half of one plane on each side, and a face that ends in a whole plane can have very different values.", "The cut breaks 28.4 Ti–Nb (2.98 to 3.16 Å), 19.0 Ti–Ti (3.03 to 3.28 Å), 9.5 Nb–C (2.19 Å) and 9.5 Ti–C (2.16 Å) bonds per nm², for the two new faces together.", "The slab is bare and stoichiometric. A learned potential (PET-OMat) chose its cut and starting positions, from which r²SCAN relaxed it. A reconstruction may have been missed, and no other thickness was tried."], "structure": {"cell": {"a": 6.932, "c": 4.303}, "sites": [["Ti", "8h", 0.1848, 0.3889, 0], ["Nb", "2a", 0, 0, 0], ["C", "8h", 0.099, 0.7005, 0]], "relaxed_in": "r²SCAN", "starting_structure": "a calculated one from the Alexandria database", "slab": {"atoms": 54, "thickness_A": 14.7, "surface_cell": {"a": 4.3, "b": 9.8, "gamma": 90.0}}}, "values": {"surface_energy_J_per_m2": 2.88, "work_function_eV": 3.1, "tensile_surface_stress_averaged_over_directions_N_per_m": 1.2, "outer_atoms_move_out_from_slab_middle_A": {"Nb": -0.18}}, "ground_state": {"method": "r²SCAN", "program": "dft", "energy_above_hull_meV_per_atom": 41, "magnetic_order": "none"}, "notes_on_the_results": {"notes": ["Another cut of this face gives 2.83 J/m², as the mean of its two sides."]}, "run_times": {"this_property": ["The learned potential PET-OMat, first guess at the structure, which DFT may not use (9 atoms): 10 s on 4 vCPUs (Intel Xeon).", "The learned potential PET-OMat, screening and relaxations of candidate slabs, 3 runs (at most 112 atoms): from 35 s (1 face) to 3.2 min (14 faces) on 16 vCPUs (AMD EPYC), summing to 4.5 min.", "r²SCAN relaxation in a fixed cell (45 atoms, 36 k-points, cell with vacuum, 6 steps): 38 s on 16 vCPUs (AMD EPYC).", "r²SCAN single point, 2 runs: 37 s (45 atoms, 64 k-points, cell with vacuum) and 45 s (9 atoms, 1,984 k-points) on 16 vCPUs (AMD EPYC).", "r²SCAN relaxation in a fixed cell, 3 runs (cell with vacuum): from 22 s (27 atoms, 49 k-points, 5 steps) to 48 s (54 atoms, 36 k-points, 6 steps) on 16 vCPUs (AMD EPYC), summing to 1.8 min.", "r²SCAN single point, 5 runs: from 95 s (27 atoms, 121 k-points, cell with vacuum) to 4.9 min (27 atoms, 169 k-points, cell with vacuum) on 4 vCPUs, summing to 16 min.", "r²SCAN single point (9 atoms, 2,178 k-points): 53 s on 16 vCPUs (Intel Xeon Platinum 8375C).", "Together these used 3.6 vCPU-hours.", "These runs were for 4 cuts of its faces together."]}}